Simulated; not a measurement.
{"formula": "Sr6Te5Se", "space_group": "C2/m", "property": "lattice thermal conductivity", "of": {"temperature_K": 300}, "method": {"name": "the phonons' Boltzmann equation with three-phonon, four-phonon and isotope scattering, and wave-like tunnelling between branches, on forces from r²SCAN+rVV10", "program": "The DFT code, phono3py 4.13 and FourPhonon 1.3, with our own scripts for the force constants", "known_error": "In our test of r²SCAN near 300 K on 44 crystals that are bonded in three dimensions, it lay typically 13% above single crystals' measured values and 50% above polycrystals', and one in ten was off by a factor of 2."}, "notes": ["Te and Se are ordered here on sites with like surroundings, over which a real sample may mix them at random. The conductivity is the ordered model's. Scattering by disorder is left out, so the disordered alloy's may be several times lower, above all where it mixes unlike masses.", "The conductivity is a mean over directions, for the perfect lattice as it is at 0 K, whether or not that survives to this temperature.", "The force constants were fitted to the forces in 118 randomly displaced supercells, with Born charges found by perturbation theory with r²SCAN.", "The strongest bonds set the cubic forces' share, which says little of a loosely held atom.", "The carriers' medians are weighted by the heat that each mode carries, and that of the free path needn't be the product of the other two. These medians follow whichever modes still carry the heat, so more scattering can raise them.", "Branches are counted from the lowest at each wavevector.", "The phonons' mesh has 810 wavevectors, and a listed mode's share of the heat is that of all its equivalent wavevectors together. The modes nearest Γ also stand for the longer waves that the mesh misses, so their shares, and those of the lowest frequencies, depend on the mesh.", "Tunnelling between branches is in the conductivity, and is left out of the shares of the heat and of the medians.", "This cell is nearly made up of copies of a smaller one, whose branches it folds together, so tunnelling's share isn't settled. In our test, on structures that a learned potential relaxed and with its forces, practically pure MgO, Si and AlN in cells of 16 to 64 atoms got 11 to 25% less conductivity than in their own cells, and up to 22% of it counted as tunnelling, against under 1%.", "An element's sites are numbered in the order in which the structure lists them.", "Wavevectors q are in the reciprocal axes of the conventional cell. After ≡ comes the shortest equivalent one.", "The values leave out spin–orbit coupling.", "The remaining notes are on the crystal's structure and ground state.", "The gap in r²SCAN+rVV10 is typically 20 to 30% too narrow, by our tests.", "With spin–orbit coupling a gap in r²SCAN+rVV10 is usually too narrow, so it needn't be nearer the real one than the gap without."], "structure": {"cell": {"a": 8.083, "b": 13.996, "c": 8.078, "beta": 109.49}, "sites": [["Sr", "4i", 0.259, 0, 0.7451], ["Sr", "8j", 0.2429, 0.3385, 0.7443], ["Te", "2a", 0, 0, 0], ["Te", "4g", 0, 0.3309, 0], ["Te", "4h", 0, 0.1664, 0.5], ["Se", "2d", 0, 0.5, 0.5]], "relaxed_in": "r²SCAN+rVV10", "starting_structure": "a calculated one from the Alexandria database"}, "values": {"conductivity_W_per_m_K": 6.1, "conductivity_by_axis_W_per_m_K": {"a": 6.3, "b": 5.7, "c": 6.4}, "principal_conductivities_W_per_m_K": [5.7, 5.9, 6.6], "isotopically_pure_conductivity_W_per_m_K": 6.2, "conductivity_in_100_nm_grains_W_per_m_K": 4.0, "conductivity_by_axis_within_one_100_nm_grain_W_per_m_K": {"a": 4.2, "b": 3.6, "c": 4.2}, "frequency_below_which_heat_is_carried_in_100_nm_grains_cm-1": {"50%": 60, "90%": 96}, "percent_of_heat_by_the_lowest_three_branches_in_100_nm_grains": 44, "lattice_thermal_diffusivity_mm2_per_s": 5.4, "isochoric_heat_capacity_MJ_per_m3_K": 1.13, "heat_carriers": {"median_free_path_nm": 32, "median_speed_km_per_s": 1.8, "median_lifetime_ps": 17, "percent_of_heat_capacity_that_carries_half_the_heat": 4.3}, "frequency_below_which_heat_is_carried_cm-1": {"50%": 50, "90%": 91}, "percent_of_heat_by_frequency_cm-1": {"0 to 20": 18, "20 to 40": 21, "40 to 60": 25, "60 to 80": 18, "80 to 100": 13, "100 to 120": 2, "over 120": 3}, "percent_of_heat_by_branch": {"1": 28, "2": 15, "3": 15, "4": 4, "5": 4, "6": 4, "7 to 36": 30}, "modes_that_carry_the_most_heat": [{"branch": 1, "at": "q = (0, 1/5, 0)", "equivalent_wavevectors": 2, "frequency_cm-1": 9, "speed_km_per_s": 1.9, "lifetime_ps": 920, "percent_of_heat": 2.5}, {"branch": 1, "at": "q = (1/9, 0, −1/9)", "equivalent_wavevectors": 2, "frequency_cm-1": 10, "speed_km_per_s": 1.8, "lifetime_ps": 690, "percent_of_heat": 1.7}, {"branch": 2, "at": "q = (1/9, 0, −1/9)", "equivalent_wavevectors": 2, "frequency_cm-1": 10, "speed_km_per_s": 1.8, "lifetime_ps": 660, "percent_of_heat": 1.7}, {"branch": 1, "at": "q = (1/9, 1/5, 0)", "equivalent_wavevectors": 4, "frequency_cm-1": 13, "speed_km_per_s": 1.9, "lifetime_ps": 300, "percent_of_heat": 1.4}, {"branch": 1, "at": "q = (0, 1/5, 1/9)", "equivalent_wavevectors": 4, "frequency_cm-1": 13, "speed_km_per_s": 1.9, "lifetime_ps": 290, "percent_of_heat": 1.4}, {"branch": 3, "at": "q = (1/9, 0, 0)", "equivalent_wavevectors": 2, "frequency_cm-1": 17, "speed_km_per_s": 3.5, "lifetime_ps": 140, "percent_of_heat": 1.3}, {"branch": 3, "at": "q = (0, 0, 1/9)", "equivalent_wavevectors": 2, "frequency_cm-1": 17, "speed_km_per_s": 3.5, "lifetime_ps": 140, "percent_of_heat": 1.3}, {"branch": 1, "at": "q = (1/9, 1/5, 1/9)", "equivalent_wavevectors": 4, "frequency_cm-1": 17, "speed_km_per_s": 1.8, "lifetime_ps": 280, "percent_of_heat": 0.9}], "heat_capacity_weighted_anharmonic_linewidth_percent_of_frequency": 0.94, "cubic_forces_at_classical_thermal_displacements_percent_of_harmonic": 20, "four_phonon_percent_of_heat_carrying_phonons_scattering": 12, "tunnelling_percent_of_conductivity": null}, "ground_state": {"method": "r²SCAN+rVV10", "program": "dft", "energy_above_hull_meV_per_atom": 11, "magnetic_order": "none"}, "notes_on_the_results": {"notes": ["The direction of the lowest principal value lies along b.", "The conductivity would be 18% higher without four-phonon scattering, and 1% lower in the relaxation-time approximation.", "Our own correction for the longest sound waves, which phono3py's mesh samples poorly, gives 6% of the conductivity.", "The grains' walls are taken to scatter every phonon. The conductivity in grains includes 0.31 W/(m K) of tunnelling, which was calculated again with the walls' scattering added to the modes' widths. The values by axis within one grain include tunnelling.", "Tunnelling isn't calculated again for the mean values without four-phonon scattering and with one isotope of each element, but is held at 0.30 W/(m K).", "By the fitted force constants, the lowest optical mode at Γ is 66 cm⁻¹, with 59% of its kinetic energy on Te (31% on Te3 and 28% on Te2) and 41% on Sr (35% on Sr2); and the lowest mode of the waves that double the cell, at the zone-boundary point q = (1, 0, 0) ≡ (0, 1, 0), is 41 cm⁻¹, with 61% of its kinetic energy on Te (31% on Te2 and 31% on Te3) and 39% on Sr (39% on Sr2). A mode can be low because its atoms are heavy, so these shares needn't show which atom is held most loosely.", "A separate calculation of its harmonic spectrum, by frozen waves, found no imaginary mode at its own wavevectors."]}, "run_times": {"this_property": ["Drawing of randomly displaced supercells: 1 s on 4 vCPUs (Intel Xeon).", "r²SCAN+rVV10 single point, 122 runs: from 7 s (36 atoms, 4 k-points) to 49 s (60 atoms, 2×2×2 k-mesh) on 16 vCPUs, summing to 33 min.", "r²SCAN DFPT permittivity and Born charges with their ground state (12 atoms, 36 k-points, further k-points of its own for the field's response): 31 s on 16 vCPUs (AMD EPYC).", "phono3py and FourPhonon, phonon Boltzmann transport with three-phonon scattering and randomly sampled four-phonon processes, after a fit of force constants to given forces (12 atoms, 810 three-phonon q-points): 7.7 min on 16 vCPUs (AMD EPYC).", "Together these used 11 vCPU-hours."]}}